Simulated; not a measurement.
{"material": "PdIn on AlGaN₂(10-10)", "family": "contacts to nitride semiconductors", "design": {"semiconductor": "AlGaN2", "face": "(10-10)", "contact": "PdIn"}, "name": "PdIn on AlGaN₂(10-10)", "semiconductor": "AlGaN2", "semiconductor_face": "(10-10)", "contact": "PdIn", "contact_structure": "CsCl type", "contact_space_group": "Pm-3m", "spin": "none, so any magnetic order is left out", "terminating_element": null, "segregated_element": null, "method": "Periodic cells of alternating semiconductor and contact, each with two interfaces and its own orientation of the contact, which takes the strain. The learned potential PET-MAD chose each cell's endings and arrangement. Our DFT code then relaxed all but the semiconductor's middle in r²SCAN (PAW, 480 eV). A barrier joins r²SCAN's Fermi level to the bulk's HSE06 band edges through the electrostatic potential in that middle, with spin–orbit coupling in the valence edge. It is the named face's, and the interface energy is the mean of that face's and the opposite one's. The interface energy is against the bulk semiconductor and the strained contact, whose strain energy is the learned potential's, at the chemical potentials given, which are in the middle of any range that is left free, and against the pure element for any added atoms. That with no reservoir has each cell at the potentials that favour it least, of those that the two crystals allow with the difference between the two mixed elements held as given. A relaxation has settled once its forces are under 0.12 eV/Å and the next step promises under 0.03 eV, or once they are under 0.35 eV/Å and two steps have gained under 0.03 eV.", "check_against_measurements": {"summary": "This method failed its comparison with measurements on such contacts. Against published electron barriers of 13 contacts on GaN and AlN, it was 1.16 eV off (root mean square), though studies of n-type and p-type layers differ by more than that among themselves. Within one study, the difference between two contacts was 1.00 eV off, which is worse than the 0.42 eV of predicting none. AlGaN₂, BN, most compounds and interface energies are unchecked. That comparison came before the search was made to favour stoichiometric faces, and a rerun of most of its cases was still worse than predicting none. The calculated gaps of GaN and AlN are 3.15 and 5.61 eV, against a measured 3.43 (Liu et al., MRS Proceedings) and 6.02 (Physical Review B 82, 075208, 2010). So these values are this method's, and aren't known to be a real contact's.", "properties": {}}, "notes": ["with one cell, the barrier is that of the arrangement found, and another search could give a different one", "this face is nonpolar, but the ordered crystal's two sides differ, so the barrier is one side's, and is rough, as the potential's slope in the semiconductor's middle is followed in a straight line to the face", "every interface is clean and at 0 K; the search lets the outer 3 to 4 Å of each crystal mix, which for a reactive metal can take up most or all of the contact, as that may be only 11 Å thick", "the search is short and can miss the lowest arrangement, and the barriers have no image lowering or band bending", "the k-mesh is shifted to leave out the zone's centre, so states at a band's very edge aren't sampled; a negative barrier means that the Fermi level lies in the band, and its size is rough", "VASP supplied the band edges' small steps from the k-mesh to the true extrema, and the spin–orbit shift", "the two mixed elements' chemical potentials differ as the energies of formation of AlN and GaN do, or as nearly as the contact allows", "in choosing the cells, any more or less N than a stoichiometric face has was priced at whichever end of the semiconductor's range of chemical potentials favours it least", "AlGaN₂ is an ordered crystal, which stands for the alloy with equal parts"], "electron_barrier_eV": 2.21, "hole_barrier_eV": 1.98, "hse06_band_gap_eV": 4.18, "interface_energy_J_per_m2": 1.71, "interface_energy_with_no_reservoir_J_per_m2": 1.86, "values_are": "means over the cells", "cells_without_a_result": 0, "barrier_standard_error_eV": 0.27, "barrier_standard_error_is": "from the 0.27 eV by which such a contact's cells usually scatter", "chemical_potentials_against_the_elements_eV": {"Al": -2.6, "Ga": -0.65, "N": -0.65, "Pd": -0.57, "In": -0.57}, "cells": [{"contact_face": "(100)", "contact_strains_percent": [4.0, -3.7], "area_angstrom2": 64.1, "formula": "Al36Ga36In28N72Pd26", "electron_barrier_eV": 2.21, "hole_barrier_eV": 1.98, "interface_energy_J_per_m2": 1.71, "rough_electron_barrier_at_the_opposite_face_eV": 1.98, "k_mesh": [4, 4, 1], "largest_force_eV_per_angstrom": 0.072, "relaxation_settled": true, "thickest_mixed_layer_angstrom": 0.0, "contact_atoms": 54, "contact_atoms_over_3.6_angstrom_from_the_semiconductors": 38, "structure_from_the_learned_potential": {"lattice_angstrom": [[6.291, 0.0, 0.0], [0.0, 10.195, 0.0], [1.585, -4.247, 40.211]], "species": ["In", "In", "In", "In", "In", "In", "Pd", "Pd", "Pd", "Pd", "In", "Pd", "Pd", "Pd", "In", "In", "In", "In", "Al", "N", "Al", "N", "N", "Al", "N", "Al", "Ga", "Ga", "N", "N", "N", "N", "Ga", "Ga", "Al", "Al", "N", "N", "Al", "N", "N", "Al", "N", "N", "N", "N", "Ga", "Ga", "Ga", "Ga", "Al", "N", "Al", "N", "Al", "N", "Al", "N", "Ga", "N", "Ga", "N", "Ga", "N", "Ga", "N", "Al", "N", "Al", "N", "Al", "N", "Al", "N", "Ga", "N", "Ga", "N", "Ga", "N", "Ga", "N", "Al", "N", "Al", "N", "Al", "N", "Al", "N", "Ga", "N", "Ga", "N", "Ga", "N", "Ga", "N", "Al", "N", "Al", "N", "Al", "N", "Al", "N", "Ga", "N", "Ga", "N", "Ga", "N", "Ga", "N", "Al", "N", "Al", "N", "Al", "N", "Al", "N", "Ga", "N", "Ga", "N", "Ga", "N", "Ga", "N", "Al", "Al", "Al", "Al", "N", "N", "N", "N", "N", "N", "N", "N", "Ga", "Ga", "Ga", "Ga", "Al", "Al", "Al", "Al", "N", "N", "N", "N", "N", "N", "N", "N", "Ga", "Ga", "Ga", "Ga", "In", "In", "In", "In", "Pd", "Pd", "In", "Pd", "Pd", "Pd", "Pd", "Pd", "In", "In", "In", "In", "In", "In", "Pd", "Pd", "Pd", "Pd", "Pd", "Pd", "In", "In", "In", "In", "In", "In", "Pd", "Pd", "Pd", "Pd", "Pd", "Pd"], "cartesian_positions_angstrom": [[3.143, 3.878, -16.942], [3.144, 6.924, -16.853], [3.138, 0.265, -16.956], [6.28, 3.912, -16.81], [6.28, 6.928, -16.755], [-0.002, 0.259, -16.802], [1.615, 2.174, -15.504], [4.663, 2.154, -15.498], [1.637, 8.612, -15.389], [4.641, 8.633, -15.379], [3.099, 0.326, -13.912], [0.007, 0.268, -13.913], [4.875, 5.368, -13.834], [1.418, 5.369, -13.828], [3.148, 3.297, -13.55], [-0.003, 2.914, -13.453], [-0.004, 7.702, -13.415], [3.145, 7.402, -13.405], [-0.0, 5.096, -11.373], [3.144, 8.268, -11.35], [0.001, 10.18, -11.337], [3.144, 3.224, -11.343], [-0.001, 8.309, -11.321], [3.144, 5.093, -11.297], [-0.001, 3.223, -11.308], [3.146, 10.132, -11.228], [1.578, 2.541, -10.465], [4.712, 2.542, -10.465], [4.726, 0.581, -10.436], [1.564, 5.689, -10.447], [4.725, 5.689, -10.448], [1.565, 0.58, -10.434], [1.569, 7.64, -10.436], [4.72, 7.64, -10.436], [1.569, 5.093, -8.612], [4.723, 5.093, -8.613], [4.715, 3.2, -8.641], [1.575, 3.2, -8.641], [4.726, 10.199, -8.595], [4.717, 8.307, -8.626], [1.573, 8.307, -8.626], [1.566, 10.199, -8.594], [3.145, 5.675, -7.724], [3.145, 0.58, -7.718], [-0.0, 5.676, -7.72], [-0.0, 0.584, -7.71], [-0.0, 2.549, -7.721], [3.145, 2.546, -7.718], [3.145, 7.64, -7.712], [6.29, 7.641, -7.712], [3.146, 0.008, -5.891], [3.145, 8.309, -5.905], [3.146, 5.106, -5.894], [3.145, 3.211, -5.908], [0.001, 0.009, -5.888], [-0.0, 8.309, -5.905], [0.0, 5.105, -5.892], [-0.0, 3.211, -5.909], [1.573, 7.647, -4.994], [1.573, 5.681, -4.994], [1.573, 2.55, -4.994], [1.573, 0.584, -4.994], [4.718, 7.647, -4.994], [4.718, 5.681, -4.994], [4.718, 2.55, -4.994], [4.718, 0.584, -4.994], [4.718, 0.012, -3.178], [4.718, 8.314, -3.178], [4.718, 5.109, -3.178], [4.718, 3.217, -3.178], [1.573, 0.012, -3.178], [1.573, 8.314, -3.178], [1.573, 5.109, -3.178], [1.573, 3.217, -3.178], [3.145, 7.647, -2.27], [3.145, 5.681, -2.27], [3.145, 2.55, -2.27], [3.145, 0.584, -2.27], [0.0, 7.647, -2.27], [0.0, 5.681, -2.27], [0.0, 2.55, -2.27], [0.0, 0.584, -2.27], [0.0, 0.012, -0.454], [0.0, 8.314, -0.454], [0.0, 5.109, -0.454], [0.0, 3.217, -0.454], [3.145, 0.012, -0.454], [3.145, 8.314, -0.454], [3.145, 5.109, -0.454], [3.145, 3.217, -0.454], [4.718, 7.647, 0.454], [4.718, 5.681, 0.454], [4.718, 2.55, 0.454], [4.718, 0.584, 0.454], [1.573, 7.647, 0.454], [1.573, 5.681, 0.454], [1.573, 2.55, 0.454], [1.573, 0.584, 0.454], [1.573, 0.012, 2.27], [1.573, 8.314, 2.27], [1.573, 5.109, 2.27], [1.573, 3.217, 2.27], [4.718, 0.012, 2.27], [4.718, 8.314, 2.27], [4.718, 5.109, 2.27], [4.718, 3.217, 2.27], [0.0, 7.647, 3.178], [0.0, 5.681, 3.178], [0.0, 2.55, 3.178], [0.0, 0.584, 3.178], [3.145, 7.647, 3.178], [3.145, 5.681, 3.178], [3.145, 2.55, 3.178], [3.145, 0.584, 3.178], [3.145, 0.012, 4.994], [3.145, 8.314, 4.994], [3.145, 5.109, 4.994], [3.145, 3.217, 4.994], [0.0, 0.012, 4.994], [0.0, 8.314, 4.994], [0.0, 5.109, 4.994], [0.0, 3.217, 4.994], [1.573, 7.651, 5.903], [1.572, 5.686, 5.898], [1.573, 2.552, 5.9], [1.572, 0.587, 5.899], [4.718, 7.65, 5.898], [4.718, 5.686, 5.899], [4.718, 2.552, 5.897], [4.718, 0.588, 5.898], [4.719, 10.211, 7.706], [1.573, 10.21, 7.708], [1.573, 5.111, 7.705], [4.719, 5.112, 7.706], [4.718, 3.218, 7.722], [4.718, 8.315, 7.727], [1.573, 3.216, 7.73], [1.573, 8.313, 7.738], [3.145, 0.592, 8.608], [6.291, 0.592, 8.608], [3.144, 5.684, 8.609], [0.002, 5.684, 8.609], [3.154, 7.643, 8.628], [6.284, 7.643, 8.628], [6.286, 2.554, 8.625], [3.152, 2.554, 8.624], [3.152, 10.216, 10.41], [6.287, 10.216, 10.41], [3.146, 5.114, 10.417], [0.003, 5.114, 10.417], [3.164, 8.33, 10.47], [6.274, 8.331, 10.472], [6.283, 3.223, 10.467], [3.155, 3.222, 10.466], [4.719, 5.738, 11.227], [4.718, 0.608, 11.259], [1.573, 5.734, 11.251], [1.573, 0.569, 11.278], [1.574, 7.669, 11.31], [1.574, 2.514, 11.317], [4.719, 7.67, 11.444], [4.719, 2.556, 11.427], [1.577, 9.924, 13.36], [4.724, 10.229, 13.377], [4.725, 5.417, 13.365], [1.579, 5.828, 13.448], [3.305, 7.888, 13.976], [6.146, 7.886, 13.985], [1.601, 2.838, 13.907], [4.721, 2.787, 13.937], [0.082, 0.954, 15.365], [3.082, 0.946, 15.37], [0.066, 4.709, 15.396], [3.099, 4.718, 15.4], [4.726, 2.848, 16.754], [4.728, 9.485, 16.76], [4.729, 6.516, 16.624], [1.579, 9.462, 16.841], [1.581, 2.859, 16.909], [1.581, 6.468, 16.786], [3.177, 1.07, 18.412], [3.178, 7.896, 18.583], [3.19, 4.734, 18.358], [6.277, 1.071, 18.414], [6.279, 7.896, 18.584], [6.262, 4.735, 18.358], [4.724, 2.913, 19.937], [4.725, 9.65, 20.088], [4.724, 6.205, 20.169], [1.579, 2.919, 19.955], [1.58, 9.654, 20.086], [1.58, 6.199, 20.181], [3.134, 1.247, 21.578], [3.121, 8.007, 21.74], [3.13, 4.399, 21.755], [6.318, 1.248, 21.575], [6.331, 8.002, 21.74], [6.323, 4.404, 21.754]]}, "structure_relaxed_in_r2scan": {"lattice_angstrom": [[6.291, 0.0, 0.0], [0.0, 10.195, 0.0], [1.585, -4.251, 40.295]], "species": ["In", "In", "In", "In", "In", "In", "Pd", "Pd", "Pd", "Pd", "In", "Pd", "Pd", "Pd", "In", "In", "In", "In", "Al", "N", "Al", "N", "N", "Al", "N", "Al", "Ga", "Ga", "N", "N", "N", "N", "Ga", "Ga", "Al", "Al", "N", "N", "Al", "N", "N", "Al", "N", "N", "N", "N", "Ga", "Ga", "Ga", "Ga", "Al", "N", "Al", "N", "Al", "N", "Al", "N", "Ga", "N", "Ga", "N", "Ga", "N", "Ga", "N", "Al", "N", "Al", "N", "Al", "N", "Al", "N", "Ga", "N", "Ga", "N", "Ga", "N", "Ga", "N", "Al", "N", "Al", "N", "Al", "N", "Al", "N", "Ga", "N", "Ga", "N", "Ga", "N", "Ga", "N", "Al", "N", "Al", "N", "Al", "N", "Al", "N", "Ga", "N", "Ga", "N", "Ga", "N", "Ga", "N", "Al", "N", "Al", "N", "Al", "N", "Al", "N", "Ga", "N", "Ga", "N", "Ga", "N", "Ga", "N", "Al", "Al", "Al", "Al", "N", "N", "N", "N", "N", "N", "N", "N", "Ga", "Ga", "Ga", "Ga", "Al", "Al", "Al", "Al", "N", "N", "N", "N", "N", "N", "N", "N", "Ga", "Ga", "Ga", "Ga", "In", "In", "In", "In", "Pd", "Pd", "In", "Pd", "Pd", "Pd", "Pd", "Pd", "In", "In", "In", "In", "In", "In", "Pd", "Pd", "Pd", "Pd", "Pd", "Pd", "In", "In", "In", "In", "In", "In", "Pd", "Pd", "Pd", "Pd", "Pd", "Pd"], "cartesian_positions_angstrom": [[3.142, 3.84, -17.039], [3.141, 6.937, -16.931], [3.135, 0.253, -16.981], [6.281, 3.887, -16.912], [6.281, 6.95, -16.839], [-0.002, 0.228, -16.862], [1.609, 2.181, -15.54], [4.669, 2.157, -15.533], [1.63, 8.61, -15.43], [4.647, 8.635, -15.423], [3.106, 0.334, -13.925], [0.012, 0.289, -13.907], [4.872, 5.405, -13.766], [1.414, 5.406, -13.779], [3.144, 3.33, -13.589], [-0.004, 2.956, -13.481], [-0.005, 7.739, -13.426], [3.144, 7.453, -13.42], [0.0, 5.107, -11.368], [3.145, 8.277, -11.337], [0.002, 10.192, -11.348], [3.145, 3.243, -11.363], [-0.0, 8.321, -11.306], [3.147, 5.108, -11.281], [-0.0, 3.234, -11.313], [3.145, 10.152, -11.274], [1.581, 2.548, -10.482], [4.71, 2.548, -10.483], [4.724, 0.588, -10.431], [1.564, 5.696, -10.423], [4.728, 5.696, -10.422], [1.568, 0.588, -10.427], [1.57, 7.649, -10.437], [4.72, 7.649, -10.437], [1.568, 5.097, -8.613], [4.723, 5.096, -8.612], [4.714, 3.205, -8.641], [1.576, 3.205, -8.64], [4.724, 10.205, -8.61], [4.717, 8.312, -8.614], [1.574, 8.312, -8.614], [1.567, 10.205, -8.608], [3.146, 5.678, -7.715], [3.146, 0.584, -7.713], [0.0, 5.679, -7.709], [-0.0, 0.587, -7.707], [-0.0, 2.549, -7.732], [3.145, 2.547, -7.726], [3.145, 7.643, -7.714], [6.291, 7.644, -7.715], [3.146, 0.008, -5.899], [3.145, 8.309, -5.898], [3.145, 5.104, -5.9], [3.145, 3.21, -5.905], [-0.0, 0.009, -5.896], [-0.0, 8.309, -5.899], [0.0, 5.104, -5.897], [-0.0, 3.209, -5.908], [1.573, 7.647, -4.994], [1.573, 5.681, -4.994], [1.573, 2.55, -4.994], [1.573, 0.584, -4.994], [4.718, 7.647, -4.994], [4.718, 5.681, -4.994], [4.718, 2.55, -4.994], [4.718, 0.584, -4.994], [4.718, 0.012, -3.178], [4.718, 8.314, -3.178], [4.718, 5.109, -3.178], [4.718, 3.217, -3.178], [1.573, 0.012, -3.178], [1.573, 8.314, -3.178], [1.573, 5.109, -3.178], [1.573, 3.217, -3.178], [3.145, 7.647, -2.27], [3.145, 5.681, -2.27], [3.145, 2.55, -2.27], [3.145, 0.584, -2.27], [0.0, 7.647, -2.27], [0.0, 5.681, -2.27], [0.0, 2.55, -2.27], [0.0, 0.584, -2.27], [0.0, 0.012, -0.454], [0.0, 8.314, -0.454], [0.0, 5.109, -0.454], [0.0, 3.217, -0.454], [3.145, 0.012, -0.454], [3.145, 8.314, -0.454], [3.145, 5.109, -0.454], [3.145, 3.217, -0.454], [4.718, 7.647, 0.454], [4.718, 5.681, 0.454], [4.718, 2.55, 0.454], [4.718, 0.584, 0.454], [1.573, 7.647, 0.454], [1.573, 5.681, 0.454], [1.573, 2.55, 0.454], [1.573, 0.584, 0.454], [1.573, 0.012, 2.27], [1.573, 8.314, 2.27], [1.573, 5.109, 2.27], [1.573, 3.217, 2.27], [4.718, 0.012, 2.27], [4.718, 8.314, 2.27], [4.718, 5.109, 2.27], [4.718, 3.217, 2.27], [0.0, 7.647, 3.178], [0.0, 5.681, 3.178], [0.0, 2.55, 3.178], [0.0, 0.584, 3.178], [3.145, 7.647, 3.178], [3.145, 5.681, 3.178], [3.145, 2.55, 3.178], [3.145, 0.584, 3.178], [3.145, 0.012, 4.994], [3.145, 8.314, 4.994], [3.145, 5.109, 4.994], [3.145, 3.217, 4.994], [0.0, 0.012, 4.994], [0.0, 8.314, 4.994], [0.0, 5.109, 4.994], [0.0, 3.217, 4.994], [1.573, 7.65, 5.909], [1.573, 5.688, 5.893], [1.573, 2.552, 5.907], [1.573, 0.59, 5.89], [4.718, 7.649, 5.903], [4.718, 5.688, 5.894], [4.718, 2.552, 5.903], [4.718, 0.591, 5.89], [4.718, 10.217, 7.703], [1.573, 10.215, 7.705], [1.573, 5.117, 7.709], [4.718, 5.116, 7.711], [4.719, 3.223, 7.716], [4.718, 8.32, 7.718], [1.573, 3.222, 7.724], [1.573, 8.317, 7.73], [3.145, 0.602, 8.59], [6.292, 0.602, 8.59], [3.144, 5.692, 8.603], [0.002, 5.692, 8.603], [3.154, 7.648, 8.634], [6.283, 7.648, 8.634], [6.286, 2.56, 8.633], [3.151, 2.56, 8.633], [3.147, 10.227, 10.401], [6.291, 10.227, 10.401], [3.144, 5.124, 10.427], [0.004, 5.124, 10.427], [3.165, 8.342, 10.456], [6.272, 8.342, 10.456], [6.286, 3.234, 10.459], [3.151, 3.234, 10.457], [4.719, 5.748, 11.228], [4.719, 0.626, 11.231], [1.574, 5.748, 11.26], [1.574, 0.58, 11.256], [1.572, 7.685, 11.319], [1.574, 2.536, 11.365], [4.718, 7.686, 11.454], [4.718, 2.565, 11.4], [1.577, 9.961, 13.351], [4.723, 10.26, 13.364], [4.723, 5.448, 13.383], [1.576, 5.846, 13.477], [3.308, 7.914, 13.87], [6.138, 7.915, 13.867], [1.593, 2.849, 13.92], [4.717, 2.795, 13.93], [0.076, 0.922, 15.382], [3.082, 0.912, 15.384], [0.058, 4.712, 15.421], [3.1, 4.723, 15.425], [4.723, 2.825, 16.798], [4.726, 9.468, 16.818], [4.727, 6.489, 16.708], [1.577, 9.452, 16.912], [1.58, 2.84, 16.918], [1.578, 6.428, 16.891], [3.165, 1.09, 18.416], [3.175, 7.898, 18.629], [3.176, 4.65, 18.413], [6.284, 1.093, 18.419], [6.274, 7.896, 18.626], [6.273, 4.648, 18.41], [4.725, 2.864, 20.004], [4.726, 9.657, 20.112], [4.724, 6.192, 20.166], [1.578, 2.879, 20.026], [1.578, 9.644, 20.131], [1.58, 6.184, 20.18], [3.137, 1.216, 21.636], [3.124, 7.934, 21.782], [3.151, 4.44, 21.753], [6.312, 1.219, 21.643], [6.325, 7.925, 21.785], [6.298, 4.448, 21.756]]}}], "notes_on_the_results": {"notes": ["the search could add or remove atoms at the chemical potentials given, as if from a reservoir, and the interface energy includes what that gained; had the two crystals been their only source, with pure elements left over or the alloy's proportions shifted, the same cells would give 1.86 J/m², or less if those elements reacted in turn"]}, "run_times": ["structure search with the learned potential PET-MAD (198 atoms): 783 s on 16 vCPUs (AMD EPYC).", "r²SCAN relaxation in our DFT code (198 atoms): 865 s on 16 vCPUs (Intel Xeon).", "r²SCAN single point in our DFT code (198 atoms): 3,356 s on 16 vCPUs (Intel Xeon)."]}